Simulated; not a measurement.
{"formula": "GdI3", "space_group": "R-3", "property": "one free layer's structure and bands, and the energy to peel it off the crystal", "method": {"name": "r²SCAN+rVV10, with HSE06 for the gap that is marked so", "program": "dft", "known_error": "Layers with moments or a Hubbard U are all but untested against measurement, and in our tests of r²SCAN+rVV10 on others its exfoliation energies lay within the wide scatter of measurements for three crystals and 35% under the one measurement for a fourth, the gaps of 11 monolayers were on average a fifth narrower than tunnelling spectra give on a substrate (which itself narrows them), and the ionisation energies of three dichalcogenides were within 0.15 eV of the usual values on a substrate, so that with the narrow gaps their affinities came out 0.4 to 0.6 eV too large, while wide-gap BN's ionisation energy was 1.5 eV too small. Those tests were all without HSE06."}, "notes": ["The layer's other figures leave out spin–orbit coupling.", "The free layer keeps the order of spins that it has within the crystal, and no other was tried.", "The shortest contact between the crystal's layers is I–I.", "The layer was relaxed with about 14 Å of vacuum between its images, keeping its symmetry, and wasn't tested for distortions or unstable vibrations. Its cell is converged to about 0.3% by its stress, with any steps made between relaxations in fixed cells.", "The space group and the ground state are the bulk crystal's, as are the sizes of the errors in the later notes, though their warnings about the method hold for the layer too.", "The remaining notes are on the crystal's structure and ground state.", "The gap of a halide in r²SCAN+rVV10 is typically 25 to 35% too narrow, by our tests.", "With spin–orbit coupling a gap in r²SCAN+rVV10 is usually too narrow, so it needn't be nearer the real one than the gap without.", "r²SCAN+rVV10 can choose the wrong magnetic order, or give one to a crystal that really has none."], "caution": "Some of these results are doubtful; see the notes after them.", "values": {"exfoliation_energy_meV_per_Å2": 11.3, "exfoliation_energy_meV_per_atom": 70, "layer_band_gap_eV": 2.73, "layer_gap_is_direct": null, "layer_least_direct_gap_eV": 2.74, "layer_least_direct_gap_at": "Γ", "layer_band_gap_hse06_eV": 3.91, "layer_band_gap_with_spin_orbit_eV": 2.22, "layer_ionisation_energy_eV": 6.89, "layer_electron_affinity_eV": 4.16, "layer_magnetic_order": "antiferromagnetic", "layer_thickness_between_outermost_nuclei_Å": 3.54, "layer_strain_when_freed_percent": 0.5, "layer_spacing_in_the_crystal_Å": 6.95, "shortest_contact_between_layers_Å": 4.23}, "structure": {"free_layer": {"layer_group_in_its_standard_setting": "p-31m", "cell": {"a": 7.593, "b": 7.593, "gamma": 120.0}, "columns": ["element", "x", "y", "height_Å", "moment_within_its_sphere_μB"], "atoms": [["Gd", 0.3333, 0.6667, 0.0, -7.01], ["Gd", 0.6667, 0.3333, 0.0, 7.01], ["I", 0.0, 0.3448, -1.769, 0.0], ["I", 0.3448, 0.0, -1.769, 0.0], ["I", 0.6552, 0.6552, -1.769, 0.0], ["I", 0.0, 0.6552, 1.769, 0.0], ["I", 0.3448, 0.3448, 1.769, 0.0], ["I", 0.6552, 0.0, 1.769, 0.0]], "relaxed_in": "r²SCAN+rVV10"}, "bulk_crystal": {"cell": {"a": 7.559, "c": 20.842}, "sites": [["Gd", "6c", 0, 0, 0.1663], ["I", "18f", 0.0009, 0.3419, 0.4153]], "relaxed_in": "r²SCAN+rVV10", "starting_structure": "a calculated one, made by putting other elements into a structure from the Materials Project or the Crystallography Open Database and relaxing it with the learned potential PET-OMat"}}, "ground_state": {"method": "r²SCAN+rVV10", "program": "dft", "energy_above_hull_meV_per_atom": 0, "magnetic_order": "antiferromagnetic"}, "notes_on_the_results": {"notes": ["The layer's gap comes out indirect, with its valence top at Γ and its conduction bottom at M, but by under 0.1 eV, too little for the method to settle.", "In HSE06, by the DFT code, at the same positions and without spin–orbit coupling, the layer's gap is 3.91 eV. The crystal's gap in HSE06 is 3.67 eV.", "In the DFT code's r²SCAN+rVV10, the layer's gap is 2.22 eV with spin–orbit coupling and 2.73 eV without. The run with the coupling was started with the spins along the layer's normal."]}, "run_times": {"this_property": ["r²SCAN+rVV10 single point, 7 runs (8 atoms, spin-polarised): from 21 s (9 k-points, cell with vacuum) to 49 s (36 k-points) on 4 vCPUs (Intel Xeon), summing to 4.1 min.", "r²SCAN+rVV10 relaxation in a fixed cell, 3 runs (8 atoms, 9 k-points, spin-polarised, cell with vacuum, 4 steps): 10 to 16 s each on 16 vCPUs (Intel Xeon), summing to 41 s.", "r²SCAN+rVV10 single point with band energies, 4 runs (8 atoms, 9 k-points, spin-polarised, cell with vacuum): from 16 s (bands at 30 k-points) to 52 s (bands at 31 k-points) on 16 vCPUs, summing to 2.2 min.", "r²SCAN+rVV10 single point with band energies (8 atoms, 12 k-points, bands at 8 k-points, spin-polarised, cell with vacuum): 42 s on 4 vCPUs (Intel Xeon).", "HSE06 single point with band energies (8 atoms, 12 k-points, bands at 3 k-points, spin-polarised, cell with vacuum): 98 s on 32 vCPUs (Intel Xeon).", "HSE06 single point with band energies (8 atoms, 25 k-points, bands at 1 k-point, spin-polarised): 43 s on 16 vCPUs (Intel Xeon).", "r²SCAN+rVV10+SOC single point with band energies, 2 runs (8 atoms, 12 k-points, cell with vacuum): 17 s (with a search for the band edges over many further k-points) and 30 s (bands at 8 k-points) on 16 vCPUs.", "Together these used 2.4 vCPU-hours."]}}